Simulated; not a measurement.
{"formula": "Cu3SbTe4", "space_group": "Pmn2_1", "property": "relaxed structure and formation energy", "method": {"name": "r²SCAN+rVV10", "program": "dft"}, "notes": ["A learned potential took the relaxation's first steps, and DFT finished it. No distortion of lower symmetry was looked for, except any that an order of spins or orbitals brings, so the crystal may be unstable against one.", "The values with spin–orbit coupling rest on a further run, with no atom moved. All the others leave it out.", "The hull is built from a list of measured and predicted phases of these elements, in the same method. Most of those were relaxed by a learned potential and then loosely by DFT, which in a few left the potential's cell as it was.", "In our tests the cohesive energies of 22 transition metals missed by 0.4 eV per atom on average, and a compound carries its elements' errors in proportion.", "The states at the Fermi level are averaged over about 0.1 eV.", "A label such as Cu1 counts that element's sites, in the structure's order.", "The formation energy is relative to fcc Cu, rhombohedral Sb and trigonal Te."], "values": {"formation_energy_eV_per_atom": -0.052, "energy_above_hull_meV_per_atom": 39, "cohesive_energy_eV_per_atom": 3.2, "band_gap_eV": 0.0, "states_at_fermi_level_per_eV_per_atom": 0.39, "unenhanced_sommerfeld_coefficient_mJ_per_K2_per_mol_of_atoms": 0.91, "density_g_per_cm3": 6.24, "volume_Å3_per_atom": 27.37, "magnetic_order": "none", "formation_energy_with_spin_orbit_eV_per_atom": -0.051, "band_gap_with_spin_orbit_eV": 0.0, "states_at_fermi_level_with_spin_orbit_per_eV_per_atom": 0.35, "dimensions_of_bonding": 3, "is_polar": true, "nearest_neighbours_Å": {"Cu–Te": 2.53, "Sb–Te": 2.82}, "neighbours": {"Cu1": "4 Te (1 at 2.53, 1 at 2.54 and 2 at 2.55 Å) [CuTe₄ tetrahedron, angles 99 to 113°]", "Cu2": "4 Te (1 at 2.53 and 3 at 2.55 Å) [CuTe₄ tetrahedron, angles 106 to 114°]", "Sb": "4 Te (1 at 2.82 and 3 at 2.84 Å) [SbTe₄ tetrahedron]", "Te1": "3 Cu (1 at 2.54 and 2 at 2.55 Å) and 1 Sb at 2.82 Å", "Te2": "3 Cu at 2.53 Å and 1 Sb at 2.84 Å", "Te3": "3 Cu at 2.55 Å and 1 Sb at 2.84 Å"}, "lowest_mixture_of_other_formulas": [{"formula": "Cu5Te4", "space_group": "Pmm2", "share_of_atoms": 0.562, "formation_energy_eV_per_atom": -0.076, "structure_is_from": "our own calculations"}, {"formula": "Sb2Te3", "space_group": "R-3m", "share_of_atoms": 0.312, "formation_energy_eV_per_atom": -0.128, "structure_is_from": "the Materials Project"}, {"formula": "CuTe", "space_group": "Pmmn", "share_of_atoms": 0.125, "formation_energy_eV_per_atom": -0.069, "structure_is_from": "the Materials Project"}], "energy_above_that_mixture_meV_per_atom": 39}, "structure": {"cell": {"a": 8.509, "b": 7.309, "c": 7.041}, "sites": [["Cu", "2a", 0, 0.1679, 0], ["Cu", "4b", 0.2496, 0.6692, 0.0023], ["Sb", "2a", 0, 0.8321, 0.5012], ["Te", "2a", 0, 0.1934, 0.6397], ["Te", "2a", 0, 0.8342, 0.0973], ["Te", "4b", 0.2285, 0.3477, 0.1419]], "relaxed_in": "r²SCAN+rVV10", "before_relaxation": {"source": "a guess, made by putting other elements into another crystal's structure, and relaxing or resizing it with learned potentials", "space_group": "Pmn2_1", "cell": {"a": 8.57, "b": 7.381, "c": 7.099}, "sites": [["Cu", "2a", 0, 0.17, 0], ["Cu", "4b", 0.2499, 0.6672, 0.0024], ["Sb", "2a", 0, 0.8353, 0.4964], ["Te", "2a", 0, 0.1972, 0.641], ["Te", "2a", 0, 0.8344, 0.0868], ["Te", "4b", 0.2287, 0.3477, 0.1425]]}}, "notes_on_the_results": {"notes": ["Through its 4 Te, each Cu shares corners with 8 Cu (Cu–Te–Cu 112 to 115°) and 4 Sb. Through its 4 Te, Sb shares corners with 12 Cu.", "Another structure of this formula, one built by analogy with a form of Cu₃SbSe₄, in space group I-42m, lies 11 meV per atom below the crystal. That structure has a formation energy of −0.063 eV per atom and 27.5 Å³ per atom, and is listed with 8 atoms in its primitive cell. On its own mesh of k-points, that structure's gap is zero in r²SCAN+rVV10.", "The relaxed crystal is itself among the listed phases, one built by analogy with a form of Cu₃SbS₄.", "No lower state came from starting with parallel spins."], "on_the_method": {"known_error": "On compounds with a large volume per atom in our tests, it missed measured formation enthalpies by 0.06 eV per atom and volumes by 1.7% on average. Its competing phases and elements may have used any of our builds. Put on one zero, their energies agreed within 0.13 meV per atom in nine of ten, but about one magnetic run in fifty ended in another state."}}, "run_times": {"relaxation_and_ground_state": ["The learned potential PET-MAD, first guess at the structure, which DFT may not use (16 atoms): 14 s on 4 vCPUs (AMD EPYC).", "r²SCAN+rVV10 single point, 2 runs (16 atoms): 31 s (72 k-points, light settings) and 48 s (24 k-points, spin-polarised) on 4 vCPUs (AMD EPYC).", "r²SCAN+rVV10 single point, 3 runs (16 atoms): from 19 s (72 k-points, spin-polarised, light settings) to 24 s (200 k-points) on 16 vCPUs (AMD EPYC), summing to 63 s.", "r²SCAN+rVV10 relaxation (16 atoms, 96 k-points, 5 steps): 36 s on 16 vCPUs (AMD EPYC).", "r²SCAN+rVV10 single point with band energies (16 atoms, 96 k-points, bands at 126 k-points): 48 s on 16 vCPUs (AMD EPYC).", "r²SCAN+rVV10 single point with density of states (16 atoms, 54 k-points, 432-point k-mesh for the density of states): 26 s on 16 vCPUs (AMD EPYC).", "r²SCAN+rVV10+SOC single point with density of states (16 atoms, 54 k-points, 432-point k-mesh for the density of states): 96 s on 16 vCPUs (AMD EPYC).", "Together these used 78 vCPU-minutes."]}}